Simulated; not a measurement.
{"formula": "NdCdPO", "space_group": "R-3m", "property": "electric field gradients and quadrupole couplings", "method": {"name": "r²SCAN", "program": "our DFT code", "known_error": "In our tests on 74 crystals, 83 quadrupole couplings of various elements lay typically 10% from the measured ones, and within 25% four times in five, though small ones can be far off."}, "notes": ["The gradients are for atoms at rest. Vzz is the tensor's principal value of largest size. A coupling is the size of eQVzz/h, for the isotope's tabulated quadrupole moment Q (Stone, IAEA, INDC(NDS)-0833, 2021).", "Any hyperfine field from the 4f moments of Nd is left out.", "The remaining notes are on the crystal's structure and ground state.", "Nd is calculated as trivalent, with its 4f electrons held in the core, so their moment and levels are left out. Its PAW file is pslibrary's, regenerated with an added f projector that was set by agreement with VASP.", "The gap in r²SCAN is typically 20 to 30% too narrow, by our tests."], "values": {"sites": {"Nd": {"Vzz_1e21_V_per_m2": null}, "Cd": {"Vzz_1e21_V_per_m2": 8.48, "asymmetry": 0.0}, "P": {"Vzz_1e21_V_per_m2": 1.55, "asymmetry": 0.0}, "O": {"Vzz_1e21_V_per_m2": -1.95, "asymmetry": 0.0, "Vzz_axis": "along c (towards a neighbouring Nd)", "isotope": "17O", "quadrupole_coupling_size_MHz": 1.21, "highest_NQR_line_MHz": 0.362}}}, "structure": {"cell": {"a": 4.137, "c": 31.893}, "sites": [["Nd", "6c", 0, 0, 0.1213], ["Cd", "6c", 0, 0, 0.3025], ["P", "6c", 0, 0, 0.392], ["O", "6c", 0, 0, 0.1939]], "relaxed_in": "r²SCAN", "starting_structure": "a calculated one, made by putting other elements into a structure from the Materials Project or the Crystallography Open Database and relaxing it with the learned potential PET-OMat"}, "ground_state": {"method": "r²SCAN", "program": "our DFT code", "energy_above_hull_meV_per_atom": 0, "magnetic_order_without_4f_moments": "none"}, "notes_on_the_results": {"notes": ["In 10²¹ V/m², Vzz comes out as −2.51 (asymmetry 0.00) at Nd. That isn't given as a value, since the 4f electrons are frozen as a round shell, which leaves out their own gradient.", "By Löwdin's projections, O's p orbital along the axis of Vzz holds 1.68 electrons, and the two across it 1.65 each on average. These counts move charge from anions to cations, so they compare only between sites with like neighbours, and to about 0.03 electron. In our tests an imbalance of under 0.2 electron followed the gradient poorly."]}, "run_times": {"this_property": ["Our DFT code, r²SCAN single point with electric field gradients (8 atoms, 338 k-points): 14 s on 4 vCPUs (Intel Xeon).", "Our DFT code, r²SCAN single point (8 atoms, 338 k-points): 14 s on 4 vCPUs (Intel Xeon).", "Together these used 1.9 vCPU-minutes."]}}